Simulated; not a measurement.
{"formula": "Tl", "space_group": "P6_3/mmc", "property": "sound speeds, the Debye temperature, and rough estimates of the thermal conductivity", "method": {"name": "Christoffel's equation for sound, starting from the crystal as relaxed in rVV10", "program": "VASP 6.6.1", "run_in": "rVV10", "by_quantity": ["Debye temperature, longitudinal speed of sound, transverse speed of sound: rVV10, from the elastic constants"], "in_general": "The elastic constants, from strained cells in the ground state's own method, give the speeds and the Debye temperature. Cahill's model gives the conductivity of a glass, and Slack's formula a rough one for the crystal, with no scattering calculated and the anharmonicity guessed from Poisson's ratio. In our test on 51 measured crystals, with r²SCAN's elastic constants, Slack's was typically off by a factor of 2.6, either way. The ground state's own program gives the stresses. Our own scripts fit the elastic constants to them, and apply the published formulas."}, "structure": {"cell": {"a": 3.587, "c": 5.65}, "sites": [["Tl", "2c", "1/3", "2/3", 0.25]], "relaxed_in": "rVV10", "starting_structure": "a measured one from the Crystallography Open Database"}, "values": {"longitudinal_sound_speed_of_a_polycrystal_in_km/s": 1.9, "shear_sound_speed_of_a_polycrystal_in_km/s": 0.76, "Debye_mean_of_the_sound_speeds_in_km/s": 0.84, "highest_sound_speed_in_any_direction_in_km/s": 2.17, "lowest_sound_speed_in_any_direction_in_km/s": 0.59, "acoustic_impedance_of_a_polycrystal_in_MRayl": 20.5, "Debye_temperature_from_the_elastic_constants_in_K": 79, "least_lattice_thermal_conductivity_at_300_K_by_Cahill's_model_in_W/(m_K)": 0.19, "lattice_thermal_conductivity_at_300_K_by_Slack's_formula_in_W/(m_K)": null}, "notes_on_the_results": {"notes": ["Sound, from the elastic constants by VASP's rVV10: in a polycrystal 1.90 km/s lengthwise and 0.76 in shear, from a bulk modulus of 30.7 GPa, a shear modulus of 6.2 GPa and a density of 10.78 g/cm³. Its acoustic impedance is 20.5 MRayl.", "The three waves' speeds in km/s are 1.83, 0.83 and 0.59 along a; 2.17, 0.83 and 0.83 along c. Over all directions they range from 0.59 to 2.17.", "Debye temperature: 79 K, from a mean speed of 0.84 km/s, which is over the single crystal's directions and weights the slowest waves most.", "Cahill's model gives 0.19 W/(m K) at 300 K for the conductivity that its lattice would have as a glass, which is roughly the least that it could have.", "In rVV10 it is a metal, whose electrons carry and scatter heat, so Slack's estimate is left out."]}, "run_times": {"this_calculation": ["The learned potential PET-OMat, finite-difference Hessian to precondition DFT's relaxation, 4 runs (2 atoms): 1 to 13 s each on 4 vCPUs (AMD EPYC), summing to 28 s.", "VASP, rVV10 relaxation in a fixed cell for the elastic constants, 4 runs (2 atoms, 7,935 k-points): from 72 s (1 step) to 9.1 min (3 steps) on 16 vCPUs, summing to 20 min.", "Together these used 5.4 vCPU-hours."]}}